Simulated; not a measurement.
{"formula": "Ca3Au3Zn8", "space_group": "Immm", "property": "Mössbauer parameters", "of": {"nucleus": "197Au"}, "method": {"name": "r²SCAN", "program": "dft", "known_error": "Those of linear gold(I) were 11 to 38% too small, and those of square-planar gold(III) up to 1.9 mm/s off, most of all where the measured one is near zero."}, "notes": ["Spin–orbit coupling is left out, which can move the gradients at and beside Au. In our tests it moved some heavy elements' by next to nothing, and Bi's in Bi₂Se₃ by over half.", "Where the asymmetry is near 1, the signs and Vzz's axis say little.", "The line was fitted to shifts from −1.47 to +2.45 mm/s, so one outside that range may be further off."], "structure": {"cell": {"a": 4.335, "b": 9.239, "c": 13.068}, "sites": [["Ca", "2a", 0, 0, 0], ["Ca", "4i", 0, 0, 0.3211], ["Au", "2d", 0.5, 0, 0.5], ["Au", "4h", 0, 0.2402, 0.5], ["Zn", "8l", 0, 0.2754, 0.1274], ["Zn", "8l", 0, 0.3588, 0.3177]], "relaxed_in": "r²SCAN", "starting_structure": "a calculated one from the Alexandria database"}, "values": {"sites": {"Au1": {"isomer_shift_mm_per_s": null, "quadrupole_splitting_mm_per_s": 1.22, "Vzz_1e21_V_per_m2": 10.8, "asymmetry": 0.62, "Vzz_axis": "along a"}, "Au2": {"isomer_shift_mm_per_s": null, "quadrupole_splitting_mm_per_s": 2.61, "Vzz_1e21_V_per_m2": 21.3, "asymmetry": 1.0}}}, "ground_state": {"method": "r²SCAN", "program": "dft", "energy_above_hull_meV_per_atom": 55, "magnetic_order": "none"}, "notes_on_the_results": {"notes": ["The parameters are for atoms at rest. Velocities are for the γ ray of 77.3 keV. The splitting has the sign of eQVzz, for the ground level's tabulated quadrupole moment Q of +547 mb (Stone, IAEA, INDC(NDS)-0833, 2021). A site's number counts its element's sites in the structure's order.", "At Au1 the isomer shift comes out as +3.85 mm/s.", "At Au2 the isomer shift comes out as +3.61 mm/s.", "At Au2 the asymmetry is so near 1 that the quadrupole splitting and Vzz have no sign.", "By Löwdin's projections in the DFT code, Au1's d orbitals hold 9.75 electrons, and dxy + dx²−y² − (dxz + dyz)/2 − dz² is −0.03, with z along the axis of Vzz; Au2's d orbitals hold 9.74 electrons, and dxy + dx²−y² − (dxz + dyz)/2 − dz² is −0.02, with z along the axis of Vzz. These counts move charge from anions to cations, so they compare only between sites with like neighbours, and to about 0.03 electron. A positive imbalance makes Vzz more positive, but uneven p orbitals, which aren't counted, often outweigh it.", "The isomer shift is against a source in Pt, from the density at the nucleus by a straight line that is fitted to the measured shifts of 12 sites. It misses those by nearly a fifth of their range, so the shift isn't given as a value."]}, "run_times": {"this_property": ["r²SCAN single point with electric field gradients (14 atoms, 675 k-points): 45 s on 4 vCPUs (Intel Xeon).", "r²SCAN single point with electric field gradients on a coarser k-mesh as a check (14 atoms, 400 k-points): 36 s on 4 vCPUs (Intel Xeon).", "r²SCAN single point (14 atoms, 400 k-points): 25 s on 16 vCPUs (Intel Xeon).", "Together these used 12 vCPU-minutes."]}}